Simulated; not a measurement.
{"formula": "La3Zn3Ge2SbO14", "space_group": "P321", "property": "orbital make-up of the electronic states", "method": {"name": "r²SCAN, with Löwdin's projections of the states", "program": "our DFT code", "known_error": "In our tests on 61 crystals, our DFT code and VASP agreed within 0.05 eV on a centre and 1 point on a share nine times in ten, but another choice of orbitals often changes a share by 10 to 60% of itself, and typically moves a centre by 0.1 eV, or by 0.3 for an early metal's d and 0.7 for a metal's p."}, "notes": ["Our DFT code projects the states on free atoms' orbitals, made orthogonal by Löwdin's method, and our own script averages over energy, so counts and shares are approximate.", "A shell's centre is the mean energy of the middle 80% of its filled states, over all its element's atoms, and its marks are the means around their 10% and 90% points. Its count includes its share of the bonds, so a formally empty shell has one too.", "What a shell has below the lowest energy that is counted, as in the 2s bands of N, O and F, is left out, so its count can be short.", "In our tests against measurement (in arXiv:1505.05245 and arXiv:2007.11150), r²SCAN put the d states of Zn and Cd 1.6 to 3.2 eV too high.", "Energies are from the valence-band top, and states are counted down to −12 eV, or −17 for Zn 3d, Ge 4s and Sb 5s. A shell may have gaps between its marks, so its centre is a mean and needn't be a level. Weight in a distant band can pull a mark far out, and the centre too.", "The shares of the highest filled and the lowest empty state are means over any states that are degenerate with them. Those within 0.3 eV can differ, since a flatter band nearby can outweigh that state.", "The d shell of La is wide enough to take in part of the neighbours' states, so its weight in the filled states can be too high.", "The f shell of La is empty in the free atom, so its count is mixed in from other states, and its weight in the filled states depends much on the projection.", "r²SCAN puts the empty f levels of La too low, so their share of the lowest empty states can be too high.", "These states are calculated without spin–orbit coupling, which would split Sb 5p.", "The remaining notes are on the crystal's structure and ground state.", "The gap in r²SCAN is typically 20 to 30% too narrow, by our tests."], "caution": "Some of these results are doubtful; see the notes after them.", "structure": {"cell": {"a": 8.328, "c": 5.238}, "sites": [["La", "3e", 0.4214, 0, 0], ["Zn", "3f", 0.7633, 0, 0.5], ["Ge", "2d", "1/3", "2/3", 0.5501], ["Sb", "1a", 0, 0, 0], ["O", "2d", "1/3", "2/3", 0.2169], ["O", "6g", 0.0837, 0.2238, 0.2192], ["O", "6g", 0.1516, 0.681, 0.6993]], "relaxed_in": "r²SCAN", "starting_structure": "a calculated one from the Materials Project"}, "values": {"filled_shells": {"La 5d": {"electrons_per_atom": 1.1, "centre_eV": -2.69, "lower_mark_eV": -5.0, "upper_mark_eV": -0.9}, "La 4f": {"electrons_per_atom": 0.2, "centre_eV": -1.83, "lower_mark_eV": -4.4, "upper_mark_eV": -0.4}, "Zn 3d": {"electrons_per_atom": 9.9, "centre_eV": -3.86, "lower_mark_eV": -4.9, "upper_mark_eV": -1.4}, "Ge 4s": {"electrons_per_atom": 0.5, "centre_eV": -6.96, "lower_mark_eV": -7.4, "upper_mark_eV": -5.1}, "Ge 4p": {"electrons_per_atom": 1.0, "centre_eV": -4.08, "lower_mark_eV": -5.0, "upper_mark_eV": -2.5}, "Sb 5s": {"electrons_per_atom": 0.7, "centre_eV": -7.5, "lower_mark_eV": -8.5, "upper_mark_eV": -5.4}, "Sb 5p": {"electrons_per_atom": 1.0, "centre_eV": -4.19, "lower_mark_eV": -5.3, "upper_mark_eV": -2.3}, "O 2p": {"electrons_per_atom": 5.0, "centre_eV": -2.3, "lower_mark_eV": -5.2, "upper_mark_eV": -0.6}}, "shares_within_0.3_eV_of_the_valence_band_top_percent": {"O 2p": 78, "Zn 3d": 17, "La 5d": 2, "La 4f": 1, "the rest": 3}, "shares_within_0.3_eV_of_the_conduction_band_bottom_percent": {"O 2p": 17, "Sb 5s": 10, "La 5d": 8, "Ge 4s": 4, "La 4f": 3, "Ge 4p": 1, "the rest": 58}, "shares_of_the_highest_filled_state_percent": {"O 2p": 76, "Zn 3d": 18, "La 4f": 1, "La 5d": 1, "the rest": 3}, "shares_of_the_lowest_empty_state_percent": {"O 2p": 14, "Sb 5s": 9, "La 5d": 6, "Ge 4s": 4, "La 4f": 2, "the rest": 64}}, "ground_state": {"method": "r²SCAN", "program": "our DFT code", "energy_above_hull_meV_per_atom": 3, "magnetic_order": "none"}, "notes_on_the_results": {"notes": ["The rest of the states lies in shells that aren't named, such as most elements' outer s, or in no orbital, as between the atoms. At the conduction-band bottom it is so large that the named shells are a poor description. Most metals' empty p shells aren't projected on, so their neighbours' counts and shares take in part of that weight."]}, "run_times": {"this_property": ["Our DFT code, r²SCAN single point with density of states (23 atoms, 80 k-points, 704-point k-mesh for the density of states): 44 s on 16 vCPUs (AMD EPYC)."]}}